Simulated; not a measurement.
{"formula": "Ti2Au3Al", "space_group": "P2/m", "property": "orbital make-up of the electronic states", "method": {"name": "r²SCAN, with Löwdin's projections of the states", "program": "our DFT code", "known_error": "In our tests on 61 crystals, our DFT code and VASP agreed within 0.05 eV on a centre and 1 point on a share nine times in ten, but another choice of orbitals often changes a share by 10 to 60% of itself, and typically moves a centre by 0.1 eV, or by 0.3 for an early metal's d and 0.7 for a metal's p."}, "notes": ["Our DFT code projects the states on free atoms' orbitals, made orthogonal by Löwdin's method, and our own script averages over energy, so counts and shares are approximate.", "A shell's centre is the mean energy of the middle 80% of its filled states, over all its element's atoms, and its marks are the means around their 10% and 90% points. Its count includes its share of the bonds, so a formally empty shell has one too.", "Energies are from the Fermi level, and states are counted down to −12 eV, or −17 for Ti 3d and Al 3p. A shell may have gaps between its marks, so its centre is a mean and needn't be a level. Weight in a distant band can pull a mark far out, and the centre too.", "Densities of states are of both spins, and are converged to about 5%, except beside narrow peaks and in dips. Those at the Fermi level are averaged over about 0.1 eV, so beside a steep edge they take in its tail.", "The rest of the states lies in shells that aren't named, such as most elements' outer s, or in no orbital, as between the atoms. Most metals' empty p shells aren't projected on, so their neighbours' counts and shares take in part of that weight.", "These states are calculated without spin–orbit coupling, which would split Au 5d.", "The remaining notes are on the crystal's structure and ground state.", "r²SCAN can give a metal moments that are too large, or that the real one lacks, and can choose the wrong order."], "caution": "The crystal's structure or ground state is in some doubt; see the notes after the results.", "values": {"filled_shells": {"Ti 3d": {"electrons_per_atom": 2.9, "centre_eV": -1.84, "lower_mark_eV": -5.9, "upper_mark_eV": -0.3}, "Au 5d": {"electrons_per_atom": 9.6, "centre_eV": -5.46, "lower_mark_eV": -6.7, "upper_mark_eV": -3.8}, "Al 3p": {"electrons_per_atom": 2.6, "centre_eV": -4.41, "lower_mark_eV": -8.0, "upper_mark_eV": -0.7}}, "states_at_the_fermi_level_per_eV_per_atom": 0.46, "mean_states_per_eV_per_atom_in_ranges_from_the_fermi_level": {"−1.5 to 0 eV": 0.65, "−0.3 to 0 eV": 0.51, "0 to 0.3 eV": 0.56, "0 to 1.5 eV": 0.9}, "shares_at_the_fermi_level_percent": {"Ti 3d": 65, "Au 5d": 10, "Al 3p": 10, "the rest": 15}, "states_at_the_fermi_level_per_eV_per_atom_of_its_element": {"Ti 3d": 0.9, "Au 5d": 0.092, "Al 3p": 0.26}}, "structure": {"cell": {"a": 7.079, "b": 6.786, "c": 8.793, "beta": 108.6}, "sites": [["Ti", "2m", 0.0084, 0, 0.231], ["Ti", "2m", 0.3104, 0, 0.0814], ["Ti", "2m", 0.3461, 0, 0.5755], ["Ti", "2n", 0.0047, 0.5, 0.7374], ["Au", "2i", 0, 0.2879, 0], ["Au", "2k", 0, 0.2237, 0.5], ["Au", "4o", 0.3425, 0.2785, 0.3328], ["Au", "4o", 0.3437, 0.2552, 0.832], ["Al", "2n", 0.3157, 0.5, 0.5801], ["Al", "2n", 0.335, 0.5, 0.0759]], "relaxed_in": "r²SCAN", "starting_structure": "a calculated one from the Alexandria database"}, "ground_state": {"method": "r²SCAN", "program": "our DFT code", "energy_above_hull_meV_per_atom": 76, "magnetic_order": "antiferromagnetic", "kind_of_order_is_decided_in_this_method": false}, "notes_on_the_results": {"notes": ["Within 1.5 eV of the Fermi level the density of states, per eV and atom and averaged over about 0.1 eV, is highest (1.20) at +1.15 eV. Within 1.5 eV of the Fermi level it is lowest (0.44) at −0.05 eV.", "The remaining notes are on the crystal's structure and ground state.", "The crystal's relaxation began in space group Cmmm with 12 atoms in the primitive cell, and didn't keep that symmetry.", "The magnetic order is undecided, since the lowest states are too close to rank with confidence.", "Against the structure on which the magnetic orders were first compared, the lowest one's relaxation shifts atoms by up to 0.32 Å."]}, "run_times": {"this_property": ["Our DFT code, r²SCAN single point with density of states (48 atoms, 72 k-points, 480-point k-mesh for the density of states, spin-polarised): 15 min on 16 vCPUs (AMD EPYC)."]}}